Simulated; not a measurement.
{"formula": "V2Fe5SiB2", "space_group": "P4/mbm", "property": "electric field gradients and quadrupole couplings", "method": {"name": "r²SCAN", "program": "dft", "known_error": "In our tests on 74 crystals, none a known magnet or with a U, 83 quadrupole couplings lay typically 10% from the measured ones, but small ones can be far off, and in four salts with nearly degenerate d orbitals Fe's Mössbauer splittings were mostly 1.6 to 3 times too large."}, "notes": ["The gradients are for atoms at rest. Vzz is the tensor's principal value of largest size. A coupling is the size of eQVzz/h, for the isotope's tabulated quadrupole moment Q (Stone, IAEA, INDC(NDS)-0833, 2021). A site's number counts its element's sites in the structure's order.", "The gradients are those of the magnetic state, whose order, uneven filling of the orbitals or slight distortion can give a site a gradient or an asymmetry that the structure's symmetry forbids. Where it makes a site's atoms differ, the largest is given. An NQR line leaves out the hyperfine field of that order, which would split it.", "The remaining notes are on the crystal's structure and ground state.", "r²SCAN puts the magnetic metals Cr, Fe and Co too low in energy beside many of their compounds, so one that has been made can seem unstable, most of all where that element is among its competing phases."], "caution": "Some of these results are doubtful; see the notes after them.", "structure": {"cell": {"a": 8.4, "c": 2.743}, "sites": [["V", "4g", 0.1755, 0.6755, 0], ["Fe", "2c", 0, 0.5, 0.5], ["Fe", "8j", 0.0693, 0.2126, 0.5], ["Si", "2a", 0, 0, 0], ["B", "4g", 0.376, 0.876, 0]], "relaxed_in": "r²SCAN", "starting_structure": "a calculated one from the Alexandria database"}, "values": {"sites": {"V": {"Vzz_1e21_V_per_m2": 3.66, "asymmetry": 0.27, "isotope": "51V", "quadrupole_coupling_size_MHz": 4.6, "highest_NQR_line_MHz": 0.979}, "Fe1": {"Vzz_1e21_V_per_m2": 4.38, "asymmetry": 0.48}, "Fe2": {"Vzz_1e21_V_per_m2": -2.25, "asymmetry": 0.56}, "Si": {"Vzz_1e21_V_per_m2": 1.93, "asymmetry": 0.02}, "B": {"Vzz_1e21_V_per_m2": -0.11, "asymmetry": 0.95, "Vzz_axis": "along c", "isotope": "11B", "quadrupole_coupling_size_MHz": 0.111, "highest_NQR_line_MHz": 0.064}}}, "ground_state": {"method": "r²SCAN", "program": "dft", "energy_above_hull_meV_per_atom": 184, "magnetic_order": "antiferromagnetic", "kind_of_order_is_decided_in_this_method": false}, "notes_on_the_results": {"notes": ["By Löwdin's projections, B's p orbital along the axis of Vzz holds 0.91 electrons, and the two across it 0.98 each on average. These counts move charge from anions to cations, so they compare only between sites with like neighbours, and to about 0.03 electron. In our tests an imbalance of under 0.2 electron followed the gradient poorly.", "At V, Fe1, Fe2 and Si, a coarser mesh of k-points may change the gradient by up to a quarter, or by 0.04 × 10²¹ V/m² where it is small.", "Where the asymmetry is near 1, Vzz's sign and axis say little.", "The remaining notes are on the crystal's structure and ground state.", "The magnetic order is undecided, since the lowest states are too close to rank with confidence. DFT often gives a metal weak moments that the real one lacks, so this one's may not be real."]}, "run_times": {"this_property": ["r²SCAN single point with electric field gradients, 2 runs (20 atoms, spin-polarised): 2.7 min (450 k-points) and 5.5 min (1,020 k-points) on 16 vCPUs (AMD EPYC).", "r²SCAN single point (20 atoms, 450 k-points, spin-polarised): 3.5 min on 16 vCPUs (AMD EPYC).", "Together these used 3.1 vCPU-hours."]}}